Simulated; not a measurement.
{"formula": "EuMnI4", "space_group": "P2/m", "property": "relaxed structure and formation energy", "method": {"name": "r²SCAN+U+rVV10 (U = 1.7 eV on Mn)", "program": "our DFT code", "known_error": "On oxides and halides with a U in our tests, it missed measured formation enthalpies by 0.03 eV per atom and volumes by 2% on average. Its competing phases and elements may have used any of our builds. Put on one zero, their energies agreed within 0.13 meV per atom in nine of ten, but about one magnetic run in fifty ended in another state."}, "notes": ["A learned potential took the relaxation's first steps, and DFT finished it. No distortion of lower symmetry was looked for, except any that an order of spins or orbitals brings, so the crystal may be unstable against one.", "The values with spin–orbit coupling rest on a further run, with no atom moved and the spins started along c. All the others leave it out. In our tests on six compounds, our DFT code and VASP differed by 0.01 eV per atom on average in the coupling's effect on the formation energy.", "The hull is built from a list of measured and predicted phases of these elements, in the same method. Most of those were relaxed by a learned potential and then loosely by DFT, which in a few left the potential's cell as it was.", "The energies of the metals with a U, and of O₂, F₂ and Cl₂, each have a shift that is fitted to measured formation enthalpies.", "A label such as I1 counts that element's sites, in the structure's order.", "Our list of phases has no other structure of this formula, so none was compared.", "r²SCAN can make the volume of a compound of divalent Eu 5% too small.", "Its gap is called direct or indirect in the zone of the magnetic cell, which is twice as large as the crystal's primitive cell and folds its bands. r²SCAN puts europium's filled 4f states too high, so the real gap may be much wider than r²SCAN's.", "With spin–orbit coupling a gap in r²SCAN+U+rVV10 is usually too narrow, so it needn't be nearer the real one than the gap without.", "r²SCAN+U+rVV10 can choose the wrong magnetic order, or give one to a crystal that really has none."], "caution": "Some of these results are doubtful; see the notes after them.", "values": {"formation_energy_eV_per_atom": -1.319, "energy_above_hull_meV_per_atom": 33, "band_gap_eV": 0.72, "gap_is_direct": false, "least_direct_gap_eV": 0.77, "density_g_per_cm3": 5.14, "volume_Å3_per_atom": 38.49, "magnetic_order": "antiferromagnetic", "kind_of_order_is_decided_in_this_method": false, "net_moment_μB_per_formula_unit": 0.0, "formation_energy_with_spin_orbit_eV_per_atom": -1.299, "band_gap_with_spin_orbit_eV": 0.49, "dimensions_of_bonding": 2, "is_polar": false, "nearest_neighbours_Å": {"Mn–I": 2.96, "Eu–I": 3.2}, "neighbours": {"Eu": "6 I at 3.20 Å [EuI₆ octahedron, angles 84 to 96°]", "Mn": "6 I (4 at 2.96 and 2 at 2.97 Å) [MnI₆ octahedron, angles 86 to 94°]", "I1": "2 Mn at 2.96 Å and 1 Eu at 3.20 Å", "I2": "1 Mn at 2.97 Å and 2 Eu at 3.20 Å"}, "lowest_mixture_of_other_formulas": [{"formula": "EuI2", "space_group": "Pnma", "share_of_atoms": 0.5, "formation_energy_eV_per_atom": -1.856, "structure_is_from": "the Materials Project"}, {"formula": "MnI2", "space_group": "P-3m1", "share_of_atoms": 0.5, "formation_energy_eV_per_atom": -0.848, "structure_is_from": "the Materials Project"}], "energy_above_that_mixture_meV_per_atom": 33}, "structure": {"cell": {"a": 6.918, "b": 4.338, "c": 7.695, "beta": 89.35}, "sites": [["Eu", "1a", 0, 0, 0], ["Mn", "1f", 0, 0.5, 0.5], ["I", "2m", 0.2418, 0, 0.6428], ["I", "2n", 0.2625, 0.5, 0.1917]], "relaxed_in": "r²SCAN+U+rVV10 (U = 1.7 eV on Mn)", "before_relaxation": {"source": "a calculated one, made by putting other elements into a structure from the Materials Project or the Crystallography Open Database and relaxing it with the learned potential PET-OMat", "space_group": "P2/m", "cell": {"a": 7.636, "b": 4.365, "c": 7.87, "beta": 90.45}, "sites": [["Eu", "1a", 0, 0, 0], ["Mn", "1f", 0, 0.5, 0.5], ["I", "2m", 0.2166, 0, 0.6458], ["I", "2n", 0.233, 0.5, 0.2011]]}}, "notes_on_the_results": {"notes": ["Through its 6 I, Eu shares edges with 2 Eu and 4 Mn. Through its 6 I, Mn shares edges with 4 Eu and 2 Mn.", "The strongest bonds, judged by their lengths, form layers, and the shortest contact between those is I–I at 4.17 Å.", "The formation energy is relative to distorted bcc Eu (antiferromagnetic in r²SCAN+rVV10), Mn's fitted energy and solid I₂.", "The magnetic order is undecided, since the lowest states are too close to rank with confidence.", "Occupations of the d shells' natural orbitals, out of 1 for each spin, with U = 1.7 eV on Mn: Mn, majority 1.00 × 5 and minority 0.10 × 2, 0.02 × 3."]}, "run_times": {"relaxation_and_ground_state": ["Our DFT code, r²SCAN+U+rVV10 single point, 9 runs (6 atoms, spin-polarised): from 11 s (48 k-points) to 29 s (96 k-points, light settings) on 4 vCPUs, summing to 2.6 min.", "Our DFT code, r²SCAN+U+rVV10 single point, 9 runs (spin-polarised): from 10 s (12 atoms, 54 k-points, light settings) to 22 s (12 atoms, 48 k-points, light settings) on 16 vCPUs, summing to 2.2 min.", "Our DFT code, r²SCAN+U+rVV10 relaxation, 6 runs (spin-polarised): from 14 s (6 atoms, 90 k-points, 2 steps) to 68 s (6 atoms, 196 k-points, 5 steps) on 16 vCPUs (Intel Xeon), summing to 2.8 min.", "Our DFT code, r²SCAN+U+rVV10 single point with band energies, 3 runs (12 atoms, spin-polarised): from 16 s (24 k-points, bands at 11 k-points) to 61 s (98 k-points, bands at 38 k-points) on 16 vCPUs, summing to 1.9 min.", "Our DFT code, r²SCAN+U+rVV10+SOC single point with band energies, 2 runs (12 atoms, 24 k-points): 63 s (bands at 11 k-points) and 2.1 min (with a search for the band edges over many further k-points) on 16 vCPUs (Intel Xeon).", "Together these used 2.9 vCPU-hours."]}}